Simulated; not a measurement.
{"formula": "C5H3BrN2S", "space_group": "P2_1/c", "property": "orbital make-up of the electronic states", "method": {"name": "r²SCAN+rVV10, with Löwdin's projections of the states", "program": "our DFT code", "known_error": "In our tests on 61 crystals, our DFT code and VASP agreed within 0.05 eV on a centre and 1 point on a share nine times in ten, but another choice of orbitals often changes a share by 10 to 60% of itself, and typically moves a centre by 0.1 eV, or by 0.3 for an early metal's d and 0.7 for a metal's p."}, "notes": ["Our DFT code projects the states on free atoms' orbitals, made orthogonal by Löwdin's method, and our own script averages over energy, so counts and shares are approximate.", "A shell's centre is the mean energy of the middle 80% of its filled states, over all its element's atoms, and its marks are the means around their 10% and 90% points. Its count includes its share of the bonds, so a formally empty shell has one too.", "Energies are from the valence-band top, and states are counted down to −12 eV. A shell may have gaps between its marks, so its centre is a mean and needn't be a level. Weight in a distant band can pull a mark far out, and the centre too.", "The shares of the highest filled and the lowest empty state are means over any states that are degenerate with them. Those within 0.3 eV can differ, since a flatter band nearby can outweigh that state.", "The rest of the states lies in shells that aren't named, such as most elements' outer s, or in no orbital, as between the atoms.", "These states are calculated without spin–orbit coupling, which would split Br 4p.", "The remaining notes are on the crystal's structure and ground state.", "In a crystal of molecules, the gap in r²SCAN+rVV10 was typically 35 to 45% narrower than by G₀W₀ in our tests."], "caution": "Some of these results are doubtful; see the notes after them.", "structure": {"cell": {"a": 3.827, "b": 16.929, "c": 10.028, "beta": 111.58}, "sites": [["C", "4e", 0.0738, 0.2307, 0.3712], ["C", "4e", 0.1382, 0.6512, 0.6131], ["C", "4e", 0.1424, 0.6659, 0.7498], ["C", "4e", 0.262, 0.5751, 0.5931], ["C", "4e", 0.3572, 0.5338, 0.7186], ["H", "4e", 0.0295, 0.2304, 0.0682], ["H", "4e", 0.1892, 0.1726, 0.4038], ["H", "4e", 0.2779, 0.5517, 0.4954], ["N", "4e", 0.0036, 0.2186, 0.9634], ["N", "4e", 0.0097, 0.7395, 0.7599], ["S", "4e", 0.3032, 0.5851, 0.8603], ["Br", "4e", 0.4655, 0.5703, 0.2527]], "relaxed_in": "r²SCAN+rVV10", "starting_structure": "a measured one from the Crystallography Open Database"}, "values": {"filled_shells": {"C 2p": {"electrons_per_atom": 2.6, "centre_eV": -5.2, "lower_mark_eV": -9.6, "upper_mark_eV": -0.4}, "H 1s": {"electrons_per_atom": 0.6, "centre_eV": -7.43, "lower_mark_eV": -10.7, "upper_mark_eV": -4.6}, "N 2p": {"electrons_per_atom": 3.6, "centre_eV": -5.25, "lower_mark_eV": -10.2, "upper_mark_eV": -1.8}, "S 3p": {"electrons_per_atom": 3.8, "centre_eV": -3.8, "lower_mark_eV": -8.1, "upper_mark_eV": -0.8}, "Br 4p": {"electrons_per_atom": 5.0, "centre_eV": -3.17, "lower_mark_eV": -6.4, "upper_mark_eV": -1.6}}, "shares_within_0.3_eV_of_the_valence_band_top_percent": {"C 2p": 81, "Br 4p": 13, "N 2p": 3, "S 3p": 2, "the rest": 2}, "shares_within_0.3_eV_of_the_conduction_band_bottom_percent": {"C 2p": 55, "S 3p": 10, "Br 4p": 9, "N 2p": 8, "H 1s": 1, "the rest": 17}, "shares_of_the_highest_filled_state_percent": {"C 2p": 80, "Br 4p": 13, "N 2p": 5, "the rest": 1}, "shares_of_the_lowest_empty_state_percent": {"C 2p": 54, "S 3p": 10, "N 2p": 8, "Br 4p": 8, "H 1s": 1, "the rest": 18}}, "ground_state": {"method": "r²SCAN+rVV10", "program": "our DFT code", "energy_above_hull_meV_per_atom": 327, "magnetic_order": "none"}, "notes_on_the_results": {"notes": ["What a shell has below the lowest energy that is counted, as in the 2s bands of N, O and F, is left out, so its count can be short. That limit may run through a band here, so the marks and centres of H 1s and N 2p may depend on it."]}, "run_times": {"this_property": ["Our DFT code, r²SCAN+rVV10 single point with density of states (48 atoms, 63 k-points, 360-point k-mesh for the density of states): 75 s on 16 vCPUs (AMD EPYC)."]}}